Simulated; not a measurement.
{"formula": "Y4Ir3", "space_group": "R-3m", "property": "Mössbauer parameters", "of": {"nucleus": "193Ir"}, "method": {"name": "r²SCAN", "program": "dft", "known_error": "These runs use's own PAW data, which differ from the ground state's."}, "notes": ["Spin–orbit coupling is left out, which can move the gradients at and beside Ir. In our tests it moved some heavy elements' by next to nothing, and Bi's in Bi₂Se₃ by over half."], "caution": "Some of these results are doubtful; see the notes after them.", "structure": {"cell": {"a": 4.8, "c": 23.613}, "sites": [["Y", "6c", 0, 0, 0.1255], ["Y", "6c", 0, 0, 0.376], ["Ir", "3a", 0, 0, 0], ["Ir", "6c", 0, 0, 0.25]], "relaxed_in": "r²SCAN", "starting_structure": "a calculated one from the Alexandria database"}, "values": {"sites": {"Ir1": {"isomer_shift_mm_per_s": 1.31, "quadrupole_splitting_mm_per_s": -0.25, "Vzz_1e21_V_per_m2": -1.63, "asymmetry": 0, "Vzz_axis": "along c (towards a neighbouring Y)"}, "Ir2": {"isomer_shift_mm_per_s": 2.24, "quadrupole_splitting_mm_per_s": -0.26, "Vzz_1e21_V_per_m2": -1.66, "asymmetry": 0, "Vzz_axis": "along c (towards a neighbouring Y)"}}, "mean_isomer_shift_mm_per_s": 1.93}, "ground_state": {"method": "r²SCAN", "program": "dft", "energy_above_hull_meV_per_atom": 0, "magnetic_order": "none"}, "notes_on_the_results": {"notes": ["The parameters are for atoms at rest. Velocities are for the γ ray of 73 keV. The splitting has the sign of eQVzz, for the ground level's tabulated quadrupole moment Q of +751 mb (Stone, IAEA, INDC(NDS)-0833, 2021). A site's number counts its element's sites in the structure's order.", "At Ir1, a coarser mesh of k-points changes the quadrupole splitting by 0.06 mm/s.", "At Ir2, a coarser mesh of k-points changes the quadrupole splitting by 0.02 mm/s.", "By Löwdin's projections in the DFT code, Ir1's d orbitals hold 8.18 electrons, and dxy + dx²−y² − (dxz + dyz)/2 − dz² is +0.01, with z along the axis of Vzz; Ir2's d orbitals hold 8.18 electrons, and dxy + dx²−y² − (dxz + dyz)/2 − dz² is 0.00, with z along the axis of Vzz. These counts move charge from anions to cations, so they compare only between sites with like neighbours, and to about 0.03 electron. A positive imbalance makes Vzz more positive, but uneven p orbitals, which aren't counted, often outweigh it.", "The isomer shift is against Ir metal, from the density at the nucleus by a straight line that is fitted to the measured shifts of 7 sites. So few sites make the known error itself unsure, and five of them are complex ions, which we calculated in salts of our own choice."]}, "run_times": {"this_property": ["r²SCAN single point with electric field gradients (7 atoms, 2,916 k-points): 62 s on 4 vCPUs (Intel Xeon).", "r²SCAN single point with electric field gradients on a coarser k-mesh as a check (7 atoms, 1,323 k-points): 72 s on 4 vCPUs (Intel Xeon).", "r²SCAN single point (7 atoms, 500 k-points): 13 s on 4 vCPUs (AMD EPYC).", "Together these used 9.8 vCPU-minutes."]}}